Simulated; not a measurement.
{"formula": "ScPtSb", "space_group": "F-43m", "property": "refractive index and optical absorption", "method": {"name": "r²SCAN by independent particles, moved to HSE06's gap, without excitons, local fields, phonons or spin–orbit coupling", "program": "dft", "known_error": "In our tests on 54 crystals with direct gaps over 1.2 eV, it missed the refractive index measured below the gap by 3% on average, while Abbe numbers were about a quarter too high, and absorption near the edge was often only half the measured."}, "notes": ["The onsets share the error of HSE06's gap. In our tests on nine compounds of Pd, Pt or Ir without moments, none an oxide, fluoride or chloride, HSE06 missed the measured gap by 0.3 eV on average, either way.", "The remaining notes are on the crystal's structure and ground state.", "With spin–orbit coupling a gap in r²SCAN is usually too narrow, so it needn't be nearer the real one than the gap without."], "caution": "Some of these results are doubtful; see the notes after them.", "values": {"refractive_index_at_long_wavelengths": 3.88, "electronic_permittivity": 15.1, "refractive_index_at_589_nm": 4.93, "abbe_number": null, "onset_of_direct_absorption_at_1_per_μm_eV": 1.33, "onset_above_band_gap_eV": 0.38, "onset_of_direct_absorption_at_10_per_μm_eV": 1.68, "direct_absorption_at_589_nm_per_μm": 19, "efficiency_of_an_ideal_solar_cell_0.5_μm_thick_by_direct_absorption_percent": 20.9}, "structure": {"cell": {"a": 6.352}, "sites": [["Sc", "4a", 0, 0, 0], ["Pt", "4c", 0.25, 0.25, 0.25], ["Sb", "4b", 0.5, 0.5, 0.5]], "relaxed_in": "r²SCAN", "starting_structure": "a calculated one from the Materials Project"}, "ground_state": {"method": "r²SCAN", "program": "dft", "energy_above_hull_meV_per_atom": 0, "magnetic_order": "none"}, "notes_on_the_results": {"notes": ["Every transition is moved up by 0.24 eV, which makes the least direct gap 1.31 eV, as in HSE06. The band gap in HSE06 is 0.94 eV, and without phonons nothing is absorbed between the two.", "The transition across r²SCAN's least direct gap, at Γ, is allowed: its Kane energy 2|p|²/m is 6.2 eV, as a mean over polarisations. That is summed over the 3 transitions within about 0.03 eV of the lowest.", "Up to 8 eV, the mean ε₂, smoothed, has peaks of 24 at 3.2 eV, 15 at 4.1 eV and 14 at 5.9 eV.", "Light of 589 nm lies above the direct gap, so the index there is the real part of a complex one, which we haven't tested and which can change fast with the wavelength. The index rises by 0.0632 from 656 to 486 nm, for an Abbe number of 62.3, which doesn't count, since the crystal absorbs at or near those wavelengths.", "Sunlight (AM1.5G) offers 51.3 mA/cm² above the band gap of 0.94 eV, of which a film 500 nm thick on a mirror, with no reflection at its front, absorbs 35.1. With only the radiative loss of a perfect absorber with that gap, a film's efficiency would be 20.9%. That counts only direct absorption. With so indirect a gap a real film also absorbs with a phonon's help, as silicon does, and could be far more efficient.", "Spin–orbit coupling, which is left out, narrows the least direct gap by 0.19 eV, and may move the onsets by as much.", "The remaining notes are on the crystal's structure and ground state.", "Without spin–orbit coupling, a narrow gap in r²SCAN of a compound of Sb, Te, Hg or Tl can be too wide as well as too narrow."]}, "run_times": {"this_property": ["HSE06 single point (3 atoms, 6×6×6 k-mesh): 6 s on 16 vCPUs (AMD EPYC).", "r²SCAN single point with independent-particle optics, 2 runs (3 atoms, 8×8×8 k-mesh): 6 s (1 k-point for the optics, 16 empty bands) and 14 s (23 empty bands) on 4 vCPUs.", "Together these used 2.9 vCPU-minutes."]}}